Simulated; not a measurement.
{"formula": "LiTl3Cr2Cl9", "space_group": "P-3m1", "property": "Bader charges", "method": {"name": "r²SCAN+U (U = 1 eV on Cr), with Bader's analysis of the density", "program": "our DFT code", "known_error": "In our tests on over 100 crystals, our DFT code's and VASP's mean charges of an element differed by 0.01 e in the median, and by about 0.3 e at most, in perchlorates, where our DFT code's match a calculation with all the electrons."}, "notes": ["Sites are numbered by element in the order of the structure's list, and are given only where an element's atoms differ by 0.05 e or more.", "A Bader charge is not an oxidation state: in a salt it's usually smaller, and in an alloy it also counts how the atoms share the space.", "Our own script averages the atoms' charges, and gives any maximum of the density on a bond between two like atoms of a non-metal or metalloid to those atoms.", "The values leave out spin–orbit coupling.", "The remaining notes are on the crystal's structure and ground state.", "In our tests on five chlorides and bromides, the gap in r²SCAN with a U was up to 1.5 eV too narrow.", "r²SCAN+U can choose the wrong magnetic order, or give one to a crystal that really has none."], "caution": "The crystal's structure or ground state is in some doubt; see the notes after the results.", "structure": {"cell": {"a": 6.964, "c": 8.548}, "sites": [["Li", "1a", 0, 0, 0], ["Tl", "1b", 0, 0, 0.5], ["Tl", "2d", "1/3", "2/3", 0.1489], ["Cr", "2d", "1/3", "2/3", 0.6682], ["Cl", "3f", 0.5, 0, 0.5], ["Cl", "6i", 0.1704, 0.8296, 0.8255]], "relaxed_in": "r²SCAN+U (U = 1 eV on Cr)", "starting_structure": "a calculated one from the Alexandria database"}, "values": {"mean_charges_e": {"Li": 0.92, "Tl": 0.8, "Cr": 1.56, "Cl": -0.72}, "charges_of_unlike_sites_e": {"Cl1": -0.7, "Cl2": -0.72}, "mean_basin_volumes_Å3": {"Li": 3.6, "Tl": 30.0, "Cr": 10.0, "Cl": 27.3}}, "ground_state": {"method": "r²SCAN+U", "program": "our DFT code", "energy_above_hull_meV_per_atom": 26, "magnetic_order": "ferromagnetic", "kind_of_order_is_decided_in_this_method": false}, "notes_on_the_results": {"notes": ["The remaining notes are on the crystal's structure and ground state.", "The magnetic order is undecided, since the lowest states are too close to rank with confidence.", "In its magnetic order, a distortion strains the crystal by up to 0.8% and shifts atoms by up to 0.06 Å, which is averaged out in the structure that is given."]}, "run_times": {"this_property": ["Our DFT code, r²SCAN+U single point with Bader charges (15 atoms, 120 k-points, spin-polarised): 42 s on 16 vCPUs (Intel Xeon)."]}}